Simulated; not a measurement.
{"formula": "Nb3Pd2Cu", "space_group": "P4/mmm", "property": "orbital make-up of the electronic states", "method": {"name": "r²SCAN, with Löwdin's projections of the states", "program": "our DFT code", "known_error": "In our tests on 61 crystals, our DFT code and VASP agreed within 0.05 eV on a centre and 1 point on a share nine times in ten, but another choice of orbitals often changes a share by 10 to 60% of itself, and typically moves a centre by 0.1 eV, or by 0.3 for an early metal's d and 0.7 for a metal's p."}, "notes": ["Our DFT code projects the states on free atoms' orbitals, made orthogonal by Löwdin's method, and our own script averages over energy, so counts and shares are approximate.", "A shell's centre is the mean energy of the middle 80% of its filled states, over all its element's atoms, and its marks are the means around their 10% and 90% points. Its count includes its share of the bonds, so a formally empty shell has one too.", "Energies are from the Fermi level, and states are counted down to −12 eV, or −17 for Nb 4d. A shell may have gaps between its marks, so its centre is a mean and needn't be a level. Weight in a distant band can pull a mark far out, and the centre too.", "Densities of states are of both spins, and are converged to about 5%, except beside narrow peaks and in dips. Those at the Fermi level are averaged over about 0.1 eV, so beside a steep edge they take in its tail.", "The rest of the states lies in shells that aren't named, such as most elements' outer s, or in no orbital, as between the atoms. Most metals' empty p shells aren't projected on, so their neighbours' counts and shares take in part of that weight."], "structure": {"cell": {"a": 2.782, "c": 12.133}, "sites": [["Nb", "1a", 0, 0, 0], ["Nb", "2g", 0, 0, 0.3415], ["Pd", "2h", 0.5, 0.5, 0.1695], ["Cu", "1d", 0.5, 0.5, 0.5]], "relaxed_in": "r²SCAN", "starting_structure": "a calculated one from the Alexandria database"}, "values": {"filled_shells": {"Nb 4d": {"electrons_per_atom": 4.3, "centre_eV": -2.19, "lower_mark_eV": -4.9, "upper_mark_eV": -0.4}, "Pd 4d": {"electrons_per_atom": 9.1, "centre_eV": -3.69, "lower_mark_eV": -5.1, "upper_mark_eV": -1.8}, "Cu 3d": {"electrons_per_atom": 9.6, "centre_eV": -3.5, "lower_mark_eV": -4.4, "upper_mark_eV": -2.3}}, "states_at_the_fermi_level_per_eV_per_atom": 0.66, "mean_states_per_eV_per_atom_in_ranges_from_the_fermi_level": {"−1.5 to 0 eV": 0.92, "−0.3 to 0 eV": 0.79, "0 to 0.3 eV": 0.66, "0 to 1.5 eV": 0.71}, "shares_at_the_fermi_level_percent": {"Nb 4d": 70, "Pd 4d": 11, "Cu 3d": 4, "the rest": 15}, "states_at_the_fermi_level_per_eV_per_atom_of_its_element": {"Nb 4d": 0.92, "Pd 4d": 0.22, "Cu 3d": 0.17}}, "ground_state": {"method": "r²SCAN", "program": "our DFT code", "energy_above_hull_meV_per_atom": 62, "magnetic_order": "none"}, "notes_on_the_results": {"notes": ["Within 1.5 eV of the Fermi level the density of states, per eV and atom and averaged over about 0.1 eV, is highest (1.15) at −1.30 eV. Within 1.5 eV of the Fermi level it is lowest (0.50) at the upper end of that range."]}, "run_times": {"this_property": ["Our DFT code, r²SCAN single point with density of states (6 atoms, 507 k-points, 3,456-point k-mesh for the density of states): 36 s on 4 vCPUs (AMD EPYC)."]}}